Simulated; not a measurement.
{"formula": "C7H12AgN5S3", "space_group": "P-1", "property": "relaxed structure and formation energy", "method": {"name": "r²SCAN+rVV10", "program": "dft", "known_error": "On molecular and organic crystals with hydrogen in our tests, none with a Hubbard U, it put 14 formation energies 0.1 eV per atom below their measured enthalpies, and made volumes 5% too small, on average. Its competing phases and elements may have used any of our builds. Put on one zero, their energies agreed within 0.13 meV per atom in nine of ten, but about one magnetic run in fifty ended in another state."}, "notes": ["The hull is built from a list of measured and predicted phases of these elements, in the same method. Most of those were relaxed by a learned potential and then loosely by DFT, which in a few left the potential's cell as it was.", "In our tests the cohesive energies of 22 transition metals missed by 0.4 eV per atom on average, and a compound carries its elements' errors in proportion.", "The formation energy leaves out zero-point energy, which matters with so much hydrogen, and in our tests those of compounds rich in N–H bonds lay 0.06 to 0.19 eV per atom below their measured enthalpies.", "The cohesive energy is relative to free atoms, and not to free molecules.", "An organic compound can lie far above the hull and still keep, since its bonds change only over high barriers.", "The groups are judged by their atoms' distances, and leave out bonds to metals.", "A label such as C1 counts that element's sites, in the structure's order.", "The formation energy is relative to fcc Ag, graphite, N₂ molecules, H₂ molecules and orthorhombic S₈.", "Our list of phases has no other structure of this formula, so none was compared.", "r²SCAN+rVV10 puts Cu's and Ag's filled d levels too high, so such a compound's gap is typically 0.6 to 1.1 eV too narrow, and can close."], "values": {"formation_energy_eV_per_atom": -0.105, "energy_above_hull_meV_per_atom": 133, "cohesive_energy_eV_per_atom": 4.33, "band_gap_eV": 3.69, "gap_is_direct": false, "least_direct_gap_eV": 3.8, "density_g_per_cm3": 2.19, "volume_Å3_per_atom": 10.03, "magnetic_order": "none", "covalent_groups_of_non_metals_per_formula_unit": {"C3H6N2S": 2, "CNS": 1}, "dimensions_of_bonding": 0, "is_polar": false, "nearest_neighbours_Å": {"N–H": 1.01, "C–H": 1.09, "C–N": 1.17, "C–S": 1.65, "Ag–S": 2.48}, "neighbours": {"Ag": "4 S (3 at 2.48 to 2.63 and 1 at 3.01 Å) [AgS₄, with angles of 77 to 121°]", "C1, C3, C5 and C6": "2 H at 1.09 to 1.10 Å (109 to 110° apart), 1 N at 1.46 Å and 1 C at 1.53 to 1.54 Å (N–C–C 102 to 103°)", "C2 and C4": "2 N at 1.33 to 1.34 Å (110° apart) and 1 S at 1.70 Å", "C7": "1 N at 1.17 Å and 1 S at 1.65 Å (N–C–S 178°)", "N1, N2, N3 and N4": "1 H at 1.01 to 1.02 Å and 2 C at 1.33 to 1.46 Å (C–N–C 111 to 112°)", "N5": "1 C at 1.17 Å", "H1, H2, H3, H4, H9, H10, H11 and H12": "1 C at 1.09 to 1.10 Å", "H5 and H6": "1 N at 1.01 Å, facing 1 S at 2.51 to 2.57 Å (N–H···S 165 to 171°)", "H7": "1 N at 1.01 Å, facing 1 N at 2.41 Å (N–H···N 121°)", "H8": "1 N at 1.02 Å, facing 1 N at 2.05 Å (N–H···N 155°)", "S1": "1 C at 1.70 Å and 2 Ag at 2.49 and 3.01 Å", "S2 and S3": "1 C at 1.65 to 1.70 Å and 1 Ag at 2.48 to 2.63 Å (C–S–Ag 107 to 113°)"}, "shortest_distances_of_other_pairs_Å": {"Ag–C": 3.34, "Ag–Ag": 3.7}, "lowest_mixture_of_other_formulas": [{"formula": "(NH4)2S", "space_group": "Fm-3m", "share_of_atoms": 0.327, "formation_energy_eV_per_atom": -0.377, "structure_is_from": "OQMD"}, {"formula": "C3H6N6", "space_group": "P2_1/c", "share_of_atoms": 0.238, "formation_energy_eV_per_atom": -0.23}, {"formula": "C", "share_of_atoms": 0.202}, {"formula": "(NH4)2S5", "space_group": "P2_1/c", "share_of_atoms": 0.179, "formation_energy_eV_per_atom": -0.3, "structure_is_from": "the Materials Project"}, {"formula": "Ag2S", "space_group": "P2_1/c", "share_of_atoms": 0.054, "formation_energy_eV_per_atom": -0.107, "structure_is_from": "the Materials Project"}], "energy_above_that_mixture_meV_per_atom": 133}, "structure": {"cell": {"a": 5.669, "b": 8.742, "c": 11.69, "alpha": 91.95, "beta": 96.66, "gamma": 102.16}, "sites": [["Ag", "2i", 0.0571, 0.4411, 0.3539], ["C", "2i", 0.0711, 0.223, 0.0393], ["C", "2i", 0.0672, 0.2107, 0.584], ["C", "2i", 0.0757, 0.9958, 0.3052], ["C", "2i", 0.083, 0.6679, 0.1229], ["C", "2i", 0.2775, 0.9806, 0.4015], ["C", "2i", 0.2776, 0.3392, 0.9945], ["C", "2i", 0.3935, 0.8684, 0.8075], ["N", "2i", 0.1197, 0.137, 0.6783], ["N", "2i", 0.1312, 0.7835, 0.0516], ["N", "2i", 0.1448, 0.4146, 0.9061], ["N", "2i", 0.1517, 0.8598, 0.4699], ["N", "2i", 0.4048, 0.9844, 0.8635], ["H", "2i", 0.0181, 0.1067, 0.3157], ["H", "2i", 0.0288, 0.2667, 0.1217], ["H", "2i", 0.1138, 0.108, 0.0498], ["H", "2i", 0.1314, 0.9862, 0.2197], ["H", "2i", 0.2266, 0.4918, 0.8524], ["H", "2i", 0.2368, 0.8075, 0.5337], ["H", "2i", 0.2822, 0.165, 0.7289], ["H", "2i", 0.2968, 0.8579, 0.0562], ["H", "2i", 0.3459, 0.0909, 0.4527], ["H", "2i", 0.3753, 0.4239, 0.0632], ["H", "2i", 0.4037, 0.2802, 0.956], ["H", "2i", 0.4274, 0.9421, 0.3667], ["S", "2i", 0.2556, 0.37, 0.5395], ["S", "2i", 0.286, 0.6316, 0.2324], ["S", "2i", 0.386, 0.708, 0.7277]], "relaxed_in": "r²SCAN+rVV10", "before_relaxation": {"source": "a measured one from the Crystallography Open Database", "space_group": "P-1", "cell": {"a": 5.749, "b": 8.864, "c": 11.789, "alpha": 91.31, "beta": 97.16, "gamma": 102.79}, "sites": [["Ag", "2i", 0.0538, 0.4417, 0.354], ["C", "2i", 0.0682, 0.223, 0.0372], ["C", "2i", 0.0694, 0.2138, 0.5833], ["C", "2i", 0.0695, 0.9927, 0.3062], ["C", "2i", 0.083, 0.6678, 0.1243], ["C", "2i", 0.2719, 0.9777, 0.4008], ["C", "2i", 0.2735, 0.3373, 0.993], ["C", "2i", 0.395, 0.865, 0.8063], ["N", "2i", 0.1243, 0.1394, 0.6758], ["N", "2i", 0.1342, 0.7804, 0.0525], ["N", "2i", 0.1444, 0.4104, 0.9027], ["N", "2i", 0.1501, 0.8554, 0.4687], ["N", "2i", 0.409, 0.9781, 0.8611], ["H", "2i", 0.0205, 0.092, 0.3157], ["H", "2i", 0.0353, 0.2604, 0.112], ["H", "2i", 0.1046, 0.1193, 0.0448], ["H", "2i", 0.119, 0.9846, 0.2292], ["H", "2i", 0.2091, 0.4953, 0.8704], ["H", "2i", 0.2135, 0.8305, 0.5356], ["H", "2i", 0.2618, 0.1664, 0.7213], ["H", "2i", 0.2726, 0.8486, 0.0581], ["H", "2i", 0.3346, 0.076, 0.4473], ["H", "2i", 0.3633, 0.4143, 0.0541], ["H", "2i", 0.3866, 0.283, 0.9618], ["H", "2i", 0.4062, 0.9471, 0.3681], ["S", "2i", 0.2559, 0.3717, 0.5382], ["S", "2i", 0.285, 0.6306, 0.2332], ["S", "2i", 0.3853, 0.7057, 0.7264]]}}, "measured": ["Measured at 100 K: a = 5.749 Å, b = 8.864 Å, c = 11.789 Å, α = 91.31°, β = 97.16° and γ = 102.79° (Bowmaker et al., Dalton Transactions, 2009; COD 7000923). The relaxed volume is 3.3% smaller. In the measured cell, the relaxed fractional coordinates put every atom but H within 0.08 Å of its measured place, and every H within 0.27 Å. A measured place of H is often rough, above all where it was found with X-rays, which hardly see H and put it too near the atom that it is bonded to."], "notes_on_the_results": {"notes": ["DFT reaches this structure both by itself and after a learned potential has taken the relaxation's first steps. No distortion of lower symmetry was looked for, except any that an order of spins or orbitals brings, so the crystal may be unstable against one.", "Through its 4 S, Ag shares an edge with 1 Ag. That count leaves out C and N.", "The strongest bonds, judged by their lengths, form separate Ag₂C₁₄N₁₀H₂₄S₆ groups, and the shortest contact between those is N–H at 2.05 Å. Between atoms other than H it is N–N at 3.00 Å.", "No moments survive from a start with parallel spins.", "The band gap is indirect, from the zone-boundary point k = (0.5, 0, −0.5) to a point near k = (−0.16, 0.05, 0.03). The least direct gap lies at a point near k = (−0.39, 0.15, 0.16). Here k is in the reciprocal axes of the conventional cell."]}, "run_times": {"relaxation_and_ground_state": ["The learned potential PET-MAD, first guess at the structure, which DFT may not use (56 atoms): 28 s on 4 vCPUs (AMD EPYC).", "r²SCAN+rVV10 single point, 2 runs (56 atoms, spin-polarised): 8 s (18 k-points) and 9 s (24 k-points) on 16 vCPUs (AMD EPYC).", "r²SCAN+rVV10 relaxation, 5 runs (56 atoms): from 7 s (12 k-points, 6 steps) to 19 s (18 k-points, 12 steps) on 16 vCPUs, summing to 69 s.", "r²SCAN+rVV10 single point with band energies, 3 runs (56 atoms, 24 k-points): from 13 s (bands at 59 k-points) to 20 s (bands at 15 k-points) on 16 vCPUs, summing to 47 s.", "Together these used 37 vCPU-minutes."]}}